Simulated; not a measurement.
{"material": "Co(0001) on VN(001) (rock salt structure)", "family": "metal films on conducting carbides and nitrides", "design": {"metal": "Co(0001)", "substrate": "VN(001)"}, "interface": "Co(0001) on VN(001) (rock salt structure)", "metal_structure": "hcp", "model": "A clean film on a clean face, at 0 K. It is strained to a common cell with at least six of its atoms to a layer, and never to a smaller one or a multiple of that, even where the two lattices match, so it usually meets the face at many different sites. The work of adhesion is the work to part them, or twice the metal's surface energy if that is less. The contact angle follows from it by the Young–Dupré equation.", "method": "r²SCAN+rVV10 with PAW at 450 eV, in the DFT code. The learned potential PET-MAD searched for the face's reconstruction and the film's placing, and DFT relaxed the lowest that it found, with the ceramic's lower half held and the film's outer layers rigid. There is no dipole correction. Each material's crystal and surface energy, and an insulator's band edges, were calculated once beforehand, and aren't among this design's timed runs.", "check_against_measurements": {"summary": "The work of adhesion was compared with published wetting, mostly read at second hand (Samsonov 1980, Xiao 1996, Nicholas 1998, Frage 2002, and others). Nearly all is of liquid drops, whose works were divided by 0.78, the median ratio of the liquids' measured tensions to the calculated surface energies. Only six pairs on these crystals were scored, too few for a verdict. Changes between Ag, Cu, Co and Ni on TiN were 0.89 J/m² off, against 1.68 for predicting none. The one change of substrate was 2.7 J/m² off, against a single doubtful angle for Co on ZrN, so the least change is supported only for a change of metal. On TiN and TiC, Ag, Cu, Co and Sn came out 0.5 to 1.2 J/m² too high. Pairs that reacted in the laboratory or were disputed were left out, though some are allowed here, such as Co on TiC. The angle was not scored, and the height is unchecked. Those six are all on the rock salt structure. Two that were found later, Cu on Mo₂C and Ag on Ti₂SnC, were missed by 0.1 and 0.2 J/m². The second was calculated to wet fully, so its value is just twice silver's surface energy. The other structures are unchecked, as are films of Sb, Bi and compounds.", "properties": {"work of adhesion": {"bar": "missed, with an error in a change of 1.30 J/m² where at most 0.45 was allowed, on 4 independent changes where 8 were needed", "least_change_taken_as_resolved": "1.5 J/m²"}}}, "warnings": ["The pair was screened for reactions by a potential with no spin, which can miss this metal's."], "caution": "Some of these results are doubtful; see the notes after them.", "work_of_adhesion_J_per_m2": 2.5, "work_to_part_J_per_m2": 2.5, "work_to_part_before_sides_relax_J_per_m2": 3.07, "work_to_part_by_PET_MAD_J_per_m2": 2.77, "given_back_as_sides_relax_J_per_m2": {"film": 0.39, "ceramic": 0.19}, "contact_angle_degrees": 91, "metal_surface_energy_J_per_m2": 2.55, "ceramic_surface_energy_mean_of_both_faces_J_per_m2": 1.33, "first_layer_above_highest_ceramic_atom_angstrom": 1.94, "first_layer_to_nearest_ceramic_atom": {"Co–V": {"least_angstrom": 2.32, "mean_angstrom": 2.54, "film_atoms": 11, "film_atoms_near_the_least": 11, "near_means_within_angstrom": 0.35}, "Co–N": {"least_angstrom": 1.96, "mean_angstrom": 2.29, "film_atoms": 11, "film_atoms_near_the_least": 7, "near_means_within_angstrom": 0.35}}, "in_the_top_angstrom_of_a_cell_of_the_bare_face": "1 N and 1 V", "area_angstrom2": 58.6, "film_principal_strains": [0.0568, -0.0412], "angle_as_laid_between_film_shortest_in_plane_bond_and_face_shortest_repeat_degrees": 6.3, "k_mesh": [4, 3, 1], "structure_relaxed_by_PET_MAD": {"cell_angstrom": [[2.894, 5.788, 0.0], [-8.682, 2.894, 0.0], [0.0, 0.0, 25.137]], "elements": ["V", "V", "V", "V", "V", "V", "V", "N", "N", "N", "N", "N", "N", "N", "V", "V", "V", "V", "V", "V", "V", "N", "N", "N", "N", "N", "N", "N", "V", "V", "V", "V", "V", "V", "V", "N", "N", "N", "N", "N", "N", "N", "V", "V", "V", "V", "V", "V", "V", "N", "N", "N", "N", "N", "N", "N", "Co", "Co", "Co", "Co", "Co", "Co", "Co", "Co", "Co", "Co", "Co", "Co", "Co", "Co", "Co", "Co", "Co", "Co", "Co", "Co", "Co", "Co", "Co", "Co", "Co", "Co", "Co", "Co", "Co", "Co", "Co", "Co", "Co", "Co", "Co", "Co", "Co", "Co", "Co", "Co", "Co", "Co", "Co", "Co"], "positions_angstrom": [[-4.327, 4.339, 5.735], [-4.327, 7.233, 5.735], [-1.433, 4.339, 5.735], [-4.327, 1.445, 5.735], [-7.221, 4.339, 5.735], [1.461, 4.339, 5.735], [-1.433, 1.445, 5.735], [-5.777, 5.787, 5.5], [-8.671, 2.893, 5.5], [-2.883, 5.787, 5.5], [-5.777, 2.893, 5.5], [0.011, 2.893, 5.5], [0.011, 5.787, 5.5], [-2.883, 2.893, 5.5], [-5.788, 2.894, 7.63], [-5.788, 5.788, 7.63], [-2.894, 2.894, 7.63], [-2.894, 5.788, 7.63], [0.0, 0.0, 7.63], [0.0, 2.894, 7.63], [0.0, 5.788, 7.63], [-4.341, 4.341, 7.63], [-4.341, 7.235, 7.63], [-1.447, 4.341, 7.63], [-4.341, 1.447, 7.63], [-7.235, 4.341, 7.63], [1.447, 4.341, 7.63], [-1.447, 1.447, 7.63], [-4.314, 4.534, 9.609], [-4.22, 7.199, 9.675], [-1.341, 4.206, 9.613], [-4.359, 1.467, 9.86], [-7.313, 4.331, 9.661], [1.508, 4.424, 9.651], [-1.319, 1.45, 9.614], [-5.777, 5.829, 9.744], [0.063, -0.03, 9.749], [-2.783, 5.759, 9.716], [-5.728, 2.954, 9.686], [0.084, 2.899, 9.764], [0.019, 5.816, 9.707], [-2.873, 2.884, 9.716], [-5.692, 2.87, 11.667], [-5.771, 5.8, 11.893], [-2.894, 2.876, 11.735], [-2.805, 5.816, 11.738], [-8.666, 2.9, 12.041], [0.065, 2.902, 11.956], [-0.015, 5.844, 11.71], [-4.273, 4.402, 11.705], [-4.286, 7.267, 11.74], [-1.424, 4.297, 11.71], [-4.302, 1.464, 12.035], [-7.151, 4.316, 11.772], [1.435, 4.382, 11.781], [-1.417, 1.438, 11.719], [-5.491, 11.07, 14.019], [-5.722, 8.684, 14.06], [-3.092, 12.099, 14.018], [-7.472, 12.545, 13.589], [-7.737, 10.09, 13.606], [-5.045, 13.4, 13.656], [-9.855, 13.58, 13.58], [-10.112, 11.306, 13.745], [-7.253, 14.843, 13.743], [-12.245, 12.688, 13.634], [-12.424, 10.217, 13.614], [-6.186, 12.384, 15.74], [-6.495, 9.977, 15.802], [-3.85, 13.366, 15.814], [-8.234, 13.654, 15.631], [-8.488, 11.31, 15.638], [-8.723, 8.933, 15.674], [-10.238, 14.967, 15.722], [-10.604, 12.6, 15.667], [-10.859, 10.215, 15.716], [-4.006, 10.989, 15.808], [-12.829, 11.538, 15.734], [-5.486, 11.072, 17.633], [-5.749, 8.705, 17.633], [-3.118, 12.125, 17.633], [-7.59, 12.388, 17.633], [-7.854, 10.02, 17.633], [-5.223, 13.44, 17.633], [-9.695, 13.703, 17.633], [-9.958, 11.336, 17.633], [-7.327, 14.756, 17.633], [-12.063, 12.651, 17.633], [-12.326, 10.283, 17.633], [-6.1, 12.3, 19.637], [-6.363, 9.932, 19.637], [-3.732, 13.353, 19.637], [-8.204, 13.616, 19.637], [-8.467, 11.248, 19.637], [-8.73, 8.88, 19.637], [-10.309, 14.931, 19.637], [-10.572, 12.563, 19.637], [-10.835, 10.196, 19.637], [-3.995, 10.985, 19.637], [-12.94, 11.511, 19.637]]}, "structure_relaxed_by_DFT": {"cell_angstrom": [[2.894, 5.788, 0.0], [-8.682, 2.894, 0.0], [0.0, 0.0, 25.137]], "elements": ["V", "V", "V", "V", "V", "V", "V", "N", "N", "N", "N", "N", "N", "N", "V", "V", "V", "V", "V", "V", "V", "N", "N", "N", "N", "N", "N", "N", "V", "V", "V", "V", "V", "V", "V", "N", "N", "N", "N", "N", "N", "N", "V", "V", "V", "V", "V", "V", "V", "N", "N", "N", "N", "N", "N", "N", "Co", "Co", "Co", "Co", "Co", "Co", "Co", "Co", "Co", "Co", "Co", "Co", "Co", "Co", "Co", "Co", "Co", "Co", "Co", "Co", "Co", "Co", "Co", "Co", "Co", "Co", "Co", "Co", "Co", "Co", "Co", "Co", "Co", "Co", "Co", "Co", "Co", "Co", "Co", "Co", "Co", "Co", "Co", "Co"], "positions_angstrom": [[-4.327, 4.339, 5.735], [-4.327, 7.233, 5.735], [-1.433, 4.339, 5.735], [-4.327, 1.445, 5.735], [-7.221, 4.339, 5.735], [1.461, 4.339, 5.735], [-1.433, 1.445, 5.735], [-5.777, 5.787, 5.5], [-8.671, 2.893, 5.5], [-2.883, 5.787, 5.5], [-5.777, 2.893, 5.5], [0.011, 2.893, 5.5], [0.011, 5.787, 5.5], [-2.883, 2.893, 5.5], [-5.788, 2.894, 7.63], [-5.788, 5.788, 7.63], [-2.894, 2.894, 7.63], [-2.894, 5.788, 7.63], [0.0, 0.0, 7.63], [0.0, 2.894, 7.63], [0.0, 5.788, 7.63], [-4.341, 4.341, 7.63], [-4.341, 7.235, 7.63], [-1.447, 4.341, 7.63], [-4.341, 1.447, 7.63], [-7.235, 4.341, 7.63], [1.447, 4.341, 7.63], [-1.447, 1.447, 7.63], [-4.34, 4.366, 9.744], [-4.366, 7.253, 9.757], [-1.441, 4.327, 9.74], [-4.335, 1.443, 9.779], [-7.227, 4.348, 9.776], [1.464, 4.348, 9.808], [-1.428, 1.444, 9.75], [-5.791, 5.8, 9.772], [0.003, 0.01, 9.795], [-2.891, 5.8, 9.736], [-5.781, 2.896, 9.739], [0.013, 2.896, 9.768], [0.002, 5.788, 9.74], [-2.895, 2.893, 9.735], [-5.708, 2.855, 11.726], [-5.724, 5.747, 11.836], [-2.947, 2.85, 11.72], [-2.83, 5.827, 11.727], [-8.667, 3.047, 11.924], [-0.03, 2.964, 11.825], [-0.08, 5.808, 11.74], [-4.283, 4.377, 11.846], [-4.32, 7.263, 11.825], [-1.498, 4.298, 11.854], [-4.338, 1.451, 11.994], [-7.171, 4.357, 11.91], [1.401, 4.368, 11.927], [-1.496, 1.441, 11.849], [-5.571, 10.973, 14.192], [-5.845, 8.532, 14.228], [-3.2, 11.968, 14.256], [-7.541, 12.452, 13.78], [-7.795, 10.007, 13.791], [-5.105, 13.32, 13.829], [-9.831, 13.535, 13.813], [-10.13, 11.219, 13.908], [-7.285, 14.742, 13.988], [-12.334, 12.598, 13.78], [-12.522, 10.157, 13.723], [-6.269, 12.416, 15.901], [-6.59, 9.995, 16.008], [-3.957, 13.382, 16.053], [-8.365, 13.703, 15.856], [-8.628, 11.374, 15.812], [-8.834, 8.987, 15.893], [-10.396, 14.998, 15.96], [-10.768, 12.649, 15.86], [-10.98, 10.274, 15.911], [-4.185, 10.989, 16.067], [-13.049, 11.551, 15.955], [-5.534, 10.964, 17.959], [-5.797, 8.596, 17.959], [-3.166, 12.016, 17.959], [-7.639, 12.279, 17.959], [-7.902, 9.912, 17.959], [-5.271, 13.332, 17.959], [-9.743, 13.595, 17.959], [-10.006, 11.227, 17.959], [-7.376, 14.647, 17.959], [-12.111, 12.542, 17.959], [-12.374, 10.175, 17.959], [-6.148, 12.192, 19.962], [-6.411, 9.824, 19.962], [-3.78, 13.244, 19.962], [-8.252, 13.507, 19.962], [-8.516, 11.139, 19.962], [-8.779, 8.772, 19.962], [-10.357, 14.823, 19.962], [-10.62, 12.455, 19.962], [-10.883, 10.087, 19.962], [-4.043, 10.876, 19.962], [-12.988, 11.402, 19.962]]}, "notes_on_the_results": {"warnings": ["Some of the ceramic's atoms have moments in the joined cell, so its bare slab was relaxed with spin too, from those moments. That lowered it by 0.45 J/m², with moments that ended at up to 1.09 μB. The work to part allows for this, though only roughly, since the two cells' moments needn't be arranged alike. The ceramic's surface energy doesn't."]}, "run_times": ["search of a film's placings with PET-MAD (100 atoms): 100 s on 16 vCPUs (AMD EPYC).", "r²SCAN+rVV10 relaxation of a slab, 6 runs (44 to 100 atoms): 85 to 2,423 s each on 16 vCPUs (AMD EPYC, Intel Xeon)."]}